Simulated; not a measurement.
{"formula": "Bi2MnTe4", "space_group": "R-3m", "property": "the electronic and static permittivities, Born charges and optical vibrations at Γ", "method": {"name": "the dielectric response, starting from the crystal as relaxed in RPBE", "program": "our DFT code", "in_general": "Perturbation theory gives the electronic permittivity and, except in most magnets, the Born charges. Where it can't take the ground state's functional, another stands in. Harmonic vibrations give the ions' part. Against measurements, r²SCAN's electronic permittivity was typically 5% off (HSE06's 2%), at worst 31% high or 66% low, and the top frequency 3%. Across 120 crystals, r²SCAN's static permittivity was typically 4% off below 20, and 21% above. Our DFT code gives the electrons' response and force constants. A repeat uses VASP. Our own scripts take slopes where runs give only forces or Berry phases, impose symmetry and sum rules, find the modes, and apply Gonze and Lee's formulas."}, "caution": "Some of these results are doubtful; see the notes after them.", "structure": {"cell": {"a": 4.399, "c": 49.605}, "sites": [["Bi", "6c", 0, 0, 0.4086], ["Mn", "3a", 0, 0, 0], ["Te", "6c", 0, 0, 0.1103], ["Te", "6c", 0, 0, 0.3022]], "relaxed_in": "RPBE", "starting_structure": "a measured one from the Crystallography Open Database"}, "values": {"electronic_permittivity": null, "static_permittivity": null, "refractive_index": null, "birefringence": null, "lowest_optical_vibration_at_Γ_in_cm⁻¹": null, "highest_vibration_at_Γ_without_the_longitudinal_shift_in_cm⁻¹": null, "highest_vibration_at_Γ_with_the_longitudinal_shift_in_cm⁻¹": null}, "notes_on_the_results": {"notes": ["Permittivity: no result. The response to a field would need more k-points than we allow for this cell."], "on_the_method": {"caveats": ["Its layers, chains or molecules are all but unbound in this functional, so its volume probably depends on where the relaxation stopped."]}}, "run_times": {"this_calculation": ["Our DFT code, RPBE DFPT Γ-point phonons, permittivity and Born charges with their ground state (14 atoms, 49 k-points, 600-point k-mesh for the field's response in a reduced basis, spin-polarised): 32 min on 32 vCPUs (Intel Xeon).", "Our DFT code, RPBE DFPT permittivity and Born charges with their ground state (14 atoms, 192 k-points, spin-polarised): 32 min on 32 vCPUs (AMD EPYC).", "Together these used 34 vCPU-hours."]}}